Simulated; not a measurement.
{"formula": "Bi6OsO12", "space_group": "R-3", "property": "relaxed structure and formation energy", "method": {"name": "r²SCAN", "program": "dft", "known_error": "On oxides and halides in our tests, it missed measured formation enthalpies by 0.07 eV per atom and volumes by 1% on average. Its competing phases and elements may have used any of our builds. Put on one zero, their energies agreed within 0.13 meV per atom in nine of ten, but about one magnetic run in fifty ended in another state."}, "notes": ["A learned potential took the relaxation's first steps, and DFT finished it. No distortion of lower symmetry was looked for, except any that an order of spins or orbitals brings, so the crystal may be unstable against one.", "The values with spin–orbit coupling rest on a further run, with no atom moved and the spins started along c. All the others leave it out. In our tests on four compounds of Pb, formation energies lay 0.12 eV per atom below measured enthalpies on average without the coupling, and 0.03 below with it.", "The hull is built from a list of measured and predicted phases of these elements, in the same method. Most of those were relaxed by a learned potential and then loosely by DFT, which in a few left the potential's cell as it was.", "In our tests the cohesive energies of 22 transition metals missed by 0.4 eV per atom on average, and a compound carries its elements' errors in proportion.", "Without spin–orbit coupling, which lowers free atoms of Tl, Pb, Bi and Po, the cohesive energy is too high.", "The states at the Fermi level are averaged over about 0.1 eV.", "A label such as O1 counts that element's sites, in the structure's order.", "The formation energy is relative to rhombohedral Bi, hcp Os and O₂ molecules.", "Our list of phases has no other structure of this formula, so none was compared.", "Without a U, r²SCAN can turn an insulating oxide or halide with moments into a metal.", "The magnetic orders were compared without spin–orbit coupling, which is strong on Os, and can change which is lowest.", "r²SCAN can give a metal moments that are too large, or that the real one lacks, and can choose the wrong order."], "structure": {"cell": {"a": 10.372, "c": 9.328}, "sites": [["Bi", "18f", 0.0478, 0.2405, 0.6589], ["Os", "3a", 0, 0, 0], ["O", "18f", 0.0397, 0.2018, 0.3876], ["O", "18f", 0.0444, 0.1727, 0.8857]], "relaxed_in": "r²SCAN", "before_relaxation": {"source": "a calculated one from the Alexandria database", "space_group": "R-3", "cell": {"a": 10.356, "c": 9.46}, "sites": [["Bi", "18f", 0.0469, 0.2467, 0.6551], ["Os", "3a", 0, 0, 0], ["O", "18f", 0.0396, 0.2101, 0.3931], ["O", "18f", 0.0414, 0.1754, 0.8873]]}}, "values": {"formation_energy_eV_per_atom": -1.253, "energy_above_hull_meV_per_atom": 9, "cohesive_energy_eV_per_atom": 4.2, "band_gap_eV": 0.0, "states_at_fermi_level_per_eV_per_atom": 0.14, "unenhanced_sommerfeld_coefficient_mJ_per_K2_per_mol_of_atoms": 0.34, "density_g_per_cm3": 9.38, "volume_Å3_per_atom": 15.24, "magnetic_order": "antiferromagnetic", "kind_of_order_is_decided_in_this_method": true, "net_moment_μB_per_formula_unit": 0.0, "formation_energy_with_spin_orbit_eV_per_atom": -1.111, "band_gap_with_spin_orbit_eV": 0.0, "states_at_fermi_level_with_spin_orbit_per_eV_per_atom": 0.12, "dimensions_of_bonding": 3, "is_polar": false, "nearest_neighbours_Å": {"Os–O": 1.93, "Bi–O": 2.17}, "neighbours": {"Bi": "7 O (3 at 2.17 to 2.22 and 4 at 2.56 to 2.88 Å)", "Os": "6 O at 1.93 Å [OsO₆ octahedron]", "O1": "4 Bi (2 at 2.17 to 2.18 and 2 at 2.56 to 2.66 Å, the nearest two 132° apart)", "O2": "1 Os at 1.93 Å and 3 Bi (1 at 2.22, 1 at 2.81 and 1 at 2.88 Å)"}, "shortest_distances_of_other_pairs_Å": {"Bi–Bi": 3.74, "Bi–Os": 3.9}, "lowest_mixture_of_other_formulas": [{"formula": "Bi2O3", "space_group": "P2_1/c", "share_of_atoms": 0.526, "formation_energy_eV_per_atom": -1.284, "structure_is_from": "the Materials Project"}, {"formula": "Bi2OsO6", "space_group": "Pca2_1", "share_of_atoms": 0.474, "formation_energy_eV_per_atom": -1.238, "structure_is_by_analogy": true}], "energy_above_that_mixture_meV_per_atom": 9}, "notes_on_the_results": {"notes": ["Through its 7 O, Bi shares edges with 8 Bi and 1 Os, and corners with 2 Bi and 1 Os. Through its 6 O, Os shares edges with 6 Bi, and corners with 6 Bi.", "The relaxed crystal is itself among the listed phases, one from Alexandria.", "In its magnetic order, a distortion strains the crystal by up to 1.5% and shifts atoms by up to 0.10 Å, which is averaged out in the structure that is given. Before that averaging, Os has 6 O (2 at 1.90, 2 at 1.94 and 2 at 1.95 Å).", "Its Fermi level lies about 0.6 eV above a gap of about 0.5 eV, with 4 electrons between them for every 38 atoms."]}, "run_times": {"relaxation_and_ground_state": ["The learned potential PET-MAD, first guess at the structure, which DFT may not use (19 atoms): 11 s on 4 vCPUs (Intel Xeon).", "r²SCAN single point, 11 runs: from 6 s (19 atoms, 80 k-points, light settings) to 1.7 min (38 atoms, 64 k-points, spin-polarised, light settings) on 4 vCPUs, summing to 5.4 min.", "r²SCAN single point, 2 runs (spin-polarised, light settings): 23 s (38 atoms, 40 k-points) and 53 s (76 atoms, 32 k-points) on 16 vCPUs (AMD EPYC).", "r²SCAN relaxation (19 atoms, 162 k-points, spin-polarised, 9 steps): 3.0 min on 4 vCPUs (Intel Xeon Platinum 8375C).", "r²SCAN relaxation, 5 runs (spin-polarised): from 25 s (19 atoms, 325 k-points, 2 steps) to 6.0 min (38 atoms, 84 k-points, 11 steps) on 16 vCPUs, summing to 10 min.", "r²SCAN relaxation (38 atoms, 216 k-points, spin-polarised, 3 steps): 8 s on one H100 GPU.", "r²SCAN single point with band energies (38 atoms, 216 k-points, bands at 241 k-points, spin-polarised): 6.6 min on 16 vCPUs (Intel Xeon Platinum 8488C).", "r²SCAN single point with density of states (38 atoms, 36 k-points, 288-point k-mesh for the density of states, spin-polarised): 93 s on 16 vCPUs (AMD EPYC).", "r²SCAN+SOC single point with density of states (38 atoms, 36 k-points, 288-point k-mesh for the density of states): 14 s on one H100 GPU.", "Together these used 5.8 vCPU-hours and 22 s of an H100."]}}